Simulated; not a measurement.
{"formula": "MnRu3Ir12", "space_group": "P4/mmm", "property": "Mössbauer parameters", "of": {"nucleus": "99Ru"}, "method": {"name": "r²SCAN", "program": "dft", "known_error": "In our tests its isomer shifts missed 11 measured ones by 0.06 mm/s on average, of a range of 1.9."}, "notes": ["The parameters are for atoms at rest. Velocities are for the γ ray of 89.4 keV. The coupling is eQVzz, for the excited level's tabulated quadrupole moment Q of +231 mb (Stone, IAEA, INDC(NDS)-0833, 2021). A site's number counts its element's sites in the structure's order.", "The hyperfine field rests on the calculated magnetic order, leaves out its orbital and dipolar parts, which can be as large, and isn't given as a value. In our tests on two oxides, with parallel spins, it was 0.9 and 2.9 times the measured one.", "The isomer shift is against Ru metal, from the density at the nucleus by a straight line that is fitted to the measured shifts of 11 sites. Four of those are complex ions, which we calculated in salts of our own choice. We haven't compared this nucleus's calculated couplings with measured ones.", "Spin–orbit coupling is left out, which can move the gradients at and beside Ir. In our tests it moved some heavy elements' by next to nothing, and Bi's in Bi₂Se₃ by over half.", "The gradients are those of the magnetic state, whose order, uneven filling of the orbitals or slight distortion can give a site a gradient or an asymmetry that the structure's symmetry forbids.", "The remaining notes are on the crystal's structure and ground state.", "r²SCAN can give a metal moments that are too large, or that the real one lacks, and can choose the wrong order."], "caution": "Some of these results are doubtful; see the notes after them.", "structure": {"cell": {"a": 3.824, "c": 15.337}, "sites": [["Mn", "1a", 0, 0, 0], ["Ru", "1b", 0, 0, 0.5], ["Ru", "2g", 0, 0, 0.2487], ["Ir", "1c", 0.5, 0.5, 0], ["Ir", "1d", 0.5, 0.5, 0.5], ["Ir", "2h", 0.5, 0.5, 0.2505], ["Ir", "4i", 0, 0.5, 0.1265], ["Ir", "4i", 0, 0.5, 0.3751]], "relaxed_in": "r²SCAN", "starting_structure": "a calculated one from the Alexandria database"}, "values": {"sites": {"Ru1": {"isomer_shift_mm_per_s": -0.2, "quadrupole_coupling_mm_per_s": 0.0, "Vzz_1e21_V_per_m2": -0.021, "asymmetry": 0, "Vzz_axis": "along c", "contact_hyperfine_field_T": null}, "Ru2": {"isomer_shift_mm_per_s": -0.18, "quadrupole_coupling_mm_per_s": -0.04, "contact_hyperfine_field_T": null}}, "mean_isomer_shift_mm_per_s": -0.19}, "ground_state": {"method": "r²SCAN", "program": "dft", "energy_above_hull_meV_per_atom": 4, "magnetic_order": "ferromagnetic", "kind_of_order_is_decided_in_this_method": false}, "notes_on_the_results": {"notes": ["At Ru1 the calculation gives a contact hyperfine field of +1.4 T, counted as positive along the crystal's net spin moment.", "At Ru2, a coarser mesh of k-points changes the quadrupole coupling by 0.02 mm/s.", "So its gradient, in 10²¹ V/m², isn't given as a value: Vzz = −0.49 along c and η = 0.", "At Ru2 the calculation gives a contact hyperfine field of +1.4 T, counted as positive along the crystal's net spin moment.", "By Löwdin's projections, Ru1's d orbitals hold 7.23 electrons, and dxy + dx²−y² − (dxz + dyz)/2 − dz² is 0.00, with z along the axis of Vzz; Ru2's d orbitals hold 7.21 electrons, and dxy + dx²−y² − (dxz + dyz)/2 − dz² is 0.00, with z along the axis of Vzz. These counts move charge from anions to cations, so they compare only between sites with like neighbours, and to about 0.03 electron. A positive imbalance makes Vzz more positive, but uneven p orbitals, which aren't counted, often outweigh it.", "The remaining notes are on the crystal's structure and ground state.", "The magnetic order is undecided, since the lowest states are too close to rank with confidence."]}, "run_times": {"this_property": ["r²SCAN single point with electric field gradients, 2 runs (16 atoms, spin-polarised): 81 s (392 k-points) and 2.1 min (864 k-points) on 16 vCPUs (Intel Xeon).", "r²SCAN single point (16 atoms, 1,152 k-points, spin-polarised): 3.4 min on 16 vCPUs (Intel Xeon).", "Together these used 1.8 vCPU-hours."]}}